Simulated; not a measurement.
{"formula": "Ca2Ga2Al", "space_group": "C2/m", "property": "Bader charges", "method": {"name": "r²SCAN, with Bader's analysis of the density", "program": "our DFT code", "known_error": "In our tests on over 100 crystals, our DFT code's and VASP's mean charges of an element differed by 0.01 e in the median, and by about 0.3 e at most, in perchlorates, where our DFT code's match a calculation with all the electrons."}, "notes": ["Sites are numbered by element in the order of the structure's list, and are given only where an element's atoms differ by 0.05 e or more.", "A Bader charge is not an oxidation state: in a salt it's usually smaller, and in an alloy it also counts how the atoms share the space.", "Our own script averages the atoms' charges, and gives any maximum of the density on a bond between two like atoms of a non-metal or metalloid to those atoms.", "Electrons between the atoms, as in an electride, count as an atom's unless the density has a maximum there."], "structure": {"cell": {"a": 11.083, "b": 4.414, "c": 10.876, "beta": 118.63}, "sites": [["Ca", "4i", 0.0009, 0, 0.3268], ["Ca", "4i", 0.1878, 0, 0.1057], ["Ga", "4i", 0.3631, 0, 0.4427], ["Ga", "4i", 0.4842, 0, 0.1135], ["Al", "4i", 0.281, 0, 0.6442]], "relaxed_in": "r²SCAN", "starting_structure": "a calculated one from the Alexandria database"}, "values": {"mean_charges_e": {"Ca": 1.33, "Ga": -1.58, "Al": 0.5}, "charges_of_unlike_sites_e": {"Ga1": -1.54, "Ga2": -1.62}, "mean_basin_volumes_Å3": {"Ca": 15.4, "Ga": 33.7, "Al": 18.6}}, "ground_state": {"method": "r²SCAN", "program": "our DFT code", "energy_above_hull_meV_per_atom": 4, "magnetic_order": "none"}, "run_times": {"this_property": ["Our DFT code, r²SCAN single point with Bader charges (10 atoms, 450 k-points): 16 s on 16 vCPUs (AMD EPYC)."]}}